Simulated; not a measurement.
{"step": "Ta(CH3)2* + H* → Ta(CH3)* + CH4*", "face": "ε-TaN(10-11)", "about": "Part of a network of reactions for the thermal atomic layer deposition of TaN on itself. The slab was cut from the crystal at rev-vdW-DF2's lattice (a = 5.210, c = 2.913 Å), and is 9.2 Å thick, with its lowest 58% of atoms held and N outermost. In rev-vdW-DF2 it had the lowest surface energy of 12 endings with the film's own formula, of 4 low-index faces that aren't polar, each in its smallest cell. In rev-vdW-DF2's tests of this slab with Cl, CO and an adatom, a finer k-mesh than the energies' moved an energy of adsorption by up to 0.02 eV (0.7%), a wider cell (where the site was the same) by 0.006 eV (0.3%), and more held layers by 0.03 eV (1.1%), where the percentages are of those energies' mean size. Vibrations are taken on a rigid slab, so by the reduced mass the stretch of a bond to one of its N, other than H's, can be a quarter or more too low. The film is taken to be this form of the crystal, though it may grow in another, or be amorphous.", "method": "Plane-wave PAW DFT in our DFT code. rev-vdW-DF2 made the structures and vibrations, from starts that learned potentials proposed, and r²SCAN+rVV10, optB88-vdW and RPBE are single points on those structures. optB88-vdW is close kin to rev-vdW-DF2, so their agreement shows little, and RPBE has no dispersion, so it binds large fragments too weakly. A star marks what is adsorbed. Each fragment is alone in its cell on a clean face, where a film that grows is crowded and rough. Energies are electronic, with no zero-point energy unless they say so. The slab is Ta48N48, with its lowest 56 atoms held, in a cell of 1.12 nm² by 27.5 Å, with a dipole correction. Its k-mesh is 2×2 shifted for structures and 3×3 shifted for energies, which are extrapolated from a Gaussian smearing of 0.2 eV. Each energy had a search for lower electronic states. rev-vdW-DF2's also tested for a magnet, and the other methods have spin only where it found one. Wavenumbers are with the slab held still, so by the reduced mass the stretch of a bond to one of its atoms is too low, by up to about half where that atom is much the lighter. Reactants and products are each at their lowest found, and apart, from runs that aren't among those timed here. Atoms count as bonded within 1.22 times the sum of their covalent radii plus 0.1 Å, and hollows of different stacking aren't told apart.", "search": "The learned potential PET-MAD began 18 scans and 40 guesses with the bonds half made, and refined the lowest, which it also tried at 24 other places. Another learned potential climbed from 32 copies of the lowest tops. DFT tried 4 of the lowest paths, and a lower one may exist. Moves between sites and conformers are taken to be faster than the step. One calculator jumped between all these structures, which is the likely cause of any warning on its trajectory's energy.", "known_errors": ["Against 15 barriers of small molecules on Ru, Rh, Ir and NiAl, derived from measurements (three are those of functionals that match molecular beams, one of them RPBE), the mean absolute error was 0.41 eV (46% of the mean size) in rev-vdW-DF2, 0.50 (55%) in r²SCAN+rVV10, 0.35 (39%) in optB88-vdW and 0.16 (18%) in RPBE. On average rev-vdW-DF2 put the 7 from the gas 0.56 eV (77%) too low, the 5 splittings on the surface 0.29 eV (31%) too low and the 3 recombinations 0.28 eV (22%) too high. In rev-vdW-DF2, 29 differences between them of over 0.2 eV (0.87 on average) were 58% off, and 86% had the right sign. So rev-vdW-DF2 missed our pass mark (0.2 eV and 25%, with differences under 50% off and 85% right in sign). RPBE met it. Trends between faces are barely tested. No measured case had a halogen, a precursor or a large ligand, or was on Mo or a silicide.", "In all 26 whole reactions that were checked against tabulated enthalpies (of metal halides, carbonyls and RuO₄), all four methods put the way from the gaseous precursor to the film too far uphill, by a mean 1.6 to 1.9 eV a molecule (47% to 57% of the mean size). Their spread doesn't show this error, and how it's shared among the steps is unknown.", "A random 162 steps were searched again on PET-MAD alone, about three times as hard and from another seed. In rev-vdW-DF2 its top was over 0.1 eV lower (about 14% of a typical barrier) in 24, and that much higher in 11. Only 10 of the lower ones were converged saddles that lead to the products, and those were at most 0.5 eV lower.", "As a test of the program alone, VASP made r²SCAN+rVV10 single points on the same structures for 1099 steps of smaller fragments without spin. Its barriers differed from our DFT code's by a mean 0.004 eV (0.6% of their mean size), and by at most 0.03."], "outcome": "The top is a saddle that was converged on DFT's forces, with a negative curvature along its mode. DFT relaxations from its two sides gave the structures before and after it. Those could stop at 0.05 eV/Å, so either may be a shelf and no true minimum. It's the highest point of a path of several stages, not all of which DFT followed.", "top_above_the_reactants_eV": {"r²SCAN+rVV10": 1.99, "RPBE": 1.72}, "reaction_energy_eV": {"rev-vdW-DF2": 0.97, "r²SCAN+rVV10": 1.02, "optB88-vdW": 0.94, "RPBE": 0.77, "range": "0.25 eV, 27% of their mean size (0.08 eV without RPBE)", "signs": "agree"}, "rates": {"about": "By transition-state theory, at kT/h over the highest in free energy of the top and the two sides, with no tunnelling, diffusion or count of equivalent paths. Where two fragments meet, a constant is per site, and is to be multiplied by both coverages. The adsorbate's atoms vibrate harmonically on a rigid slab, with imaginary modes and those under 50 cm⁻¹ raised to that, which understates the entropy of what is loosely bound.", "°C": [200, 300, 400], "forward": {"rev-vdW-DF2_zero_point_change_to_the_top_eV": -0.04, "rev-vdW-DF2_prefactor_over_the_top_at_300_°C_per_s": "2.2e+13", "log10_rate_constant_per_s": {"rev-vdW-DF2": [-6.0, -2.5, -0.1], "r²SCAN+rVV10": [-7.5, -3.8, -1.2], "optB88-vdW": [-6.0, -2.5, -0.1], "RPBE": [-4.6, -1.4, 0.9], "range": [2.9, 2.4, 2.1], "range_without_RPBE": [1.5, 1.3, 1.1]}}, "backward": {"rev-vdW-DF2_zero_point_change_to_the_top_eV": -0.11, "rev-vdW-DF2_prefactor_over_the_top_at_300_°C_per_s": "2.5e+11", "log10_rate_constant_per_s": {"rev-vdW-DF2": [3.3, 4.7, 5.7], "r²SCAN+rVV10": [2.3, 3.8, 5.0], "optB88-vdW": [2.9, 4.4, 5.5], "RPBE": [2.5, 4.0, 5.1], "range": [1.0, 0.9, 0.7], "range_without_RPBE": [1.0, 0.9, 0.7]}}}, "in_rev-vdW-DF2": {"apart": {"Ta(CH3)2*": "Ta to 2 N and 4 Ta; C to 1 Ta; H to 1 Ta", "H*": "H to 2 Ta", "Ta(CH3)*": "Ta to 2 N and 4 Ta", "CH4*": "C to 1 Ta; H to 1 Ta"}, "along_the_path": {"before": {"eV_against_the_top_on_the_structures_mesh": -1.71, "parting_Ta1–C2_Å": 2.19, "forming_C2–H10_Å": 2.79, "bonded": "Ta to 2 N and 4 Ta; C to 1 Ta; H to 1 Ta (×2)"}, "top": {"eV_against_the_top_on_the_structures_mesh": 0.0, "parting_Ta1–C2_Å": 2.34, "forming_C2–H10_Å": 1.43, "bonded": "Ta to 2 N and 4 Ta"}, "after": {"eV_against_the_top_on_the_structures_mesh": -0.46, "parting_Ta1–C2_Å": 2.71, "forming_C2–H10_Å": 1.12, "bonded": "Ta to 2 N and 4 Ta"}}, "at_the_top": {"bonds_to_the_slab_Å": {"Ta1–N(s)": [2.08, 2.12], "Ta1–Ta(s)": [2.87, 2.93, 3.21, 3.25]}, "own_bonds_Å": {"Ta1–C2": 2.34, "Ta1–C6": 2.19, "Ta1–H10": 1.91}, "bader_charge_e": 0.59, "bader_charges_e": {"Ta1": 1.49, "C2": -0.32, "C6": -0.45}, "work_function_eV": {"clean": 4.28, "with_it": 4.15}, "d_band_centre_of_the_bonded_atoms_when_clean_eV": 0.95, "largest_move_of_a_slab_atom_Å": 0.19, "wavenumbers_cm-1": "1024i 64 82 97 121 153 172 177 198 221 368 392 429 505 560 823 897 1130 1160 1341 1354 1384 1408 1623 2835 2872 2953 2995 3000 3042", "structure_Å": "Ta1 0.00 0.00 1.05; C2 -0.27 1.63 2.71; H3 -0.54 2.69 2.74; H4 0.62 1.46 3.34; H5 -1.14 1.06 3.09; C6 0.68 -1.36 2.63; H7 1.55 -0.97 3.18; H8 0.89 -2.41 2.39; H9 -0.19 -1.37 3.32; H10 0.20 1.87 1.37; Ta(s) -1.65 0.06 -1.30; Ta(s) 0.33 2.60 -0.81; Ta(s) 0.34 -2.59 -0.87; N(s) 0.39 0.57 -0.96; Ta(s) 2.50 -0.01 -0.49; N(s) -1.14 -1.49 0.14"}}, "run_times": ["a search for a fragment's poses with the learned potential PET-MAD (105 atoms): 620 s on 16 vCPUs (AMD EPYC).", "a search for a step's saddles with the learned potential PET-MAD (106 atoms): 1,974 s on 16 vCPUs (Intel Xeon).", "rev-vdW-DF2 search for a saddle and its ends in our DFT code, with the learned potential PET-MAD choosing the steps, 2 runs (106 atoms): 3,688 to 11,388 s each on 16 vCPUs (AMD EPYC, Intel Xeon).", "rev-vdW-DF2 relaxation of a slab in our DFT code (96 atoms): 72 s on 16 vCPUs (AMD EPYC).", "rev-vdW-DF2 single point on a slab in our DFT code, with a search for lower electronic states, 2 runs (96 atoms): 88 to 674 s each on 16 vCPUs (AMD EPYC, Intel Xeon).", "r²SCAN+rVV10 single point on a slab in our DFT code, with a search for lower electronic states, 2 runs (96 to 106 atoms): 280 to 1,221 s each on 16 vCPUs (AMD EPYC, Intel Xeon).", "optB88-vdW single point on a slab in our DFT code, with a search for lower electronic states, 2 runs (96 to 106 atoms): 127 to 351 s each on 16 vCPUs (Intel Xeon).", "RPBE single point on a slab in our DFT code, with a search for lower electronic states, 2 runs (96 to 106 atoms): 103 to 106 s each on 16 vCPUs (AMD EPYC, Intel Xeon).", "searches for saddles and their ends with a learned potential, and not DFT (106 atoms): 41 s on one shared H100.", "a run of our DFT code that needed more memory (106 atoms): 1,200 s on 16 vCPUs (Intel Xeon).", "rev-vdW-DF2 single point on a slab in our DFT code, with a search for lower electronic states (106 atoms): 1,081 s on 32 vCPUs (Intel Xeon).", "rev-vdW-DF2 force constants of an adsorbate by finite differences in our DFT code, 2 runs (106 atoms): 916 to 2,020 s each on 16 vCPUs (AMD EPYC)."]}